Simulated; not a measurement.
{"material": "amorphous Hf₀.₈Be₀.₂O₁.₈ on Si", "family": "amorphous insulators on silicon, germanium and other cubic channels", "design": {"channel": "Si", "host": "Hf", "guest": "Be", "share": 0.2, "nitrogen": 0}, "what": "one cell of amorphous Hf₀.₈Be₀.₂O₁.₈", "formula": "Be7Hf28O63", "method": "Quenched from the melt with the learned potential PET-MAD, which also gave the vibrations, and relaxed with its cell in r²SCAN (our DFT code). The gap with vibrations is from one snapshot, so its difference from the gap at rest is noisy. A gap is at Γ. It passes over one filled level for every 20 anions, and up to as many empty ones that are spread over fewer than ten atoms. The optical permittivity is from r²SCAN in VASP.", "check_against_measurements": {"summary": "This method failed its check, against internal photoemission from one group on 12 channels and photoemission from seven groups on silicon. Between channels, a change in the insulator's conduction edge over the channel's valence edge was 0.68 eV off (root mean square), where 0.5 was allowed and predicting no change gives 0.70. A change of insulator was 0.69 eV off for electrons, against 0.64, and 0.87 for holes, against 0.92. Without silica, both were about twice as far off as predicting no change. Against internal photoemission, the conduction edges of insulators other than silica lay 0.5 eV too low on silicon, on average, and 0.5 eV too high on germanium. Barriers for holes were 0.7 eV too high on average, and Al₂O₃'s and HfO₂'s on silicon 0.9 to 2.3 eV too high. Nine of the alloy channels weren't compared, SiGe among them. The channel's gap, which the barrier for electrons subtracts, is unchecked, as are the density, the permittivity and the bonds.", "properties": {}}, "caveats": ["By our own rule, a cell is partly crystallised if its cations' strongest Bragg peak is over half a perfect crystal's. Glassy ones have 0.15 to 0.4 of it, and some lie between.", "The hybrid's gaps of these glasses can miss those of real films by about 2 eV either way. Silica's is 9.9 eV against a measured 8.9 (Afanas'ev and Stesmans, 2000)."], "quench_ps": 14.4, "partly_crystallised": false, "density_g_cm3": 8.577, "optical_permittivity_zz": 4.089, "gap_ev": {"r2scan": 4.682, "hse06": 5.79, "dielectric_dependent_pbe0": 6.506, "dielectric_dependent_pbe0_with_vibrations": 6.362}, "cations": {"Be": {"anions_around": 4.0, "median_bond_angstrom": 1.654}, "Hf": {"anions_around": 6.321, "median_bond_angstrom": 2.098}}, "largest_force_left_ev_angstrom": 0.06, "structure_from_learned_potential": {"lattice_angstrom": [[10.56, 0.0, 0.0], [0.0, 10.56, 0.0], [0.0, 0.0, 10.56]], "sites_fractional": [["O", 0.1497, 0.2517, 0.1946], ["Hf", 0.906, 0.8445, 0.3332], ["Hf", 0.6346, 0.9415, 0.8408], ["Hf", 0.7175, 0.6452, 0.8788], ["O", 0.009, 0.1326, 0.8182], ["O", 0.7078, 0.3617, 0.0156], ["O", 0.927, 0.8783, 0.7872], ["Hf", 0.4372, 0.1712, 0.2991], ["Be", 0.0721, 0.8183, 0.7869], ["Hf", 0.3488, 0.8637, 0.661], ["O", 0.5181, 0.5337, 0.2877], ["O", 0.1443, 0.4687, 0.8586], ["Hf", 0.6171, 0.0164, 0.4997], ["Hf", 0.5294, 0.4196, 0.9394], ["O", 0.8884, 0.3466, 0.7371], ["O", 0.7745, 0.0821, 0.8961], ["O", 0.8019, 0.4778, 0.2579], ["O", 0.1945, 0.8687, 0.2036], ["Hf", 0.129, 0.1077, 0.6769], ["O", 0.4169, 0.4575, 0.7918], ["Hf", 0.8306, 0.1721, 0.7208], ["Be", 0.2524, 0.8147, 0.9494], ["O", 0.525, 0.5849, 0.5325], ["O", 0.9787, 0.805, 0.5182], ["O", 0.1734, 0.9303, 0.715], ["Hf", 0.5842, 0.4045, 0.6347], ["O", 0.1756, 0.4848, 0.4086], ["O", 0.2881, 0.9573, 0.985], ["O", 0.347, 0.332, 0.3324], ["Hf", 0.8269, 0.8189, 0.6262], ["O", 0.654, 0.239, 0.6809], ["O", 0.5439, 0.9793, 0.3125], ["Hf", 0.6344, 0.8834, 0.1641], ["O", 0.8739, 0.559, 0.9507], ["O", 0.0147, 0.0655, 0.0639], ["O", 0.5282, 0.2286, 0.9321], ["Hf", 0.3782, 0.1092, 0.9078], ["O", 0.7699, 0.9059, 0.4525], ["O", 0.0677, 0.5104, 0.1265], ["O", 0.2039, 0.2077, 0.5244], ["O", 0.9427, 0.8112, 0.135], ["Hf", 0.8804, 0.4241, 0.084], ["O", 0.4159, 0.3582, 0.5638], ["O", 0.9538, 0.269, 0.3974], ["O", 0.3802, 0.1453, 0.117], ["Be", 0.9148, 0.1196, 0.4414], ["O", 0.6482, 0.4892, 0.7964], ["O", 0.998, 0.5199, 0.5733], ["Be", 0.9106, 0.0921, 0.185], ["O", 0.4583, 0.1273, 0.4977], ["O", 0.4652, 0.7986, 0.172], ["Hf", 0.2742, 0.5805, 0.7753], ["O", 0.5698, 0.6002, 0.013], ["O", 0.7332, 0.8239, 0.9727], ["O", 0.3665, 0.4412, 0.0537], ["O", 0.1023, 0.6831, 0.7231], ["O", 0.7833, 0.0094, 0.1418], ["O", 0.9987, 0.3137, 0.9896], ["Hf", 0.9704, 0.5128, 0.7573], ["O", 0.2042, 0.1944, 0.9619], ["O", 0.8433, 0.6525, 0.7335], ["O", 0.7185, 0.9895, 0.6718], ["O", 0.288, 0.0466, 0.3158], ["O", 0.2846, 0.5962, 0.5887], ["Hf", 0.1081, 0.6515, 0.5076], ["Hf", 0.2072, 0.0597, 0.137], ["Hf", 0.1785, 0.3767, 0.0378], ["Hf", 0.3728, 0.5014, 0.4311], ["O", 0.3347, 0.7567, 0.8156], ["Be", 0.3566, 0.2174, 0.5832], ["Hf", 0.6813, 0.1722, 0.0564], ["O", 0.8475, 0.2328, 0.1671], ["Hf", 0.6806, 0.5853, 0.3722], ["O", 0.9564, 0.1005, 0.5846], ["Hf", 0.9193, 0.9179, 0.9767], ["O", 0.2677, 0.6824, 0.0344], ["Be", 0.5861, 0.7156, 0.5839], ["O", 0.6912, 0.4133, 0.4716], ["O", 0.311, 0.6592, 0.3024], ["Hf", 0.3418, 0.8582, 0.327], ["O", 0.5654, 0.0045, 0.0149], ["O", 0.6112, 0.2289, 0.2344], ["O", 0.2574, 0.8297, 0.4936], ["O", 0.9586, 0.0307, 0.3186], ["O", 0.7309, 0.7488, 0.2641], ["O", 0.6295, 0.7673, 0.7476], ["Hf", 0.1399, 0.3064, 0.3768], ["O", 0.0376, 0.6954, 0.3242], ["O", 0.7541, 0.1442, 0.4493], ["O", 0.7237, 0.6886, 0.5243], ["Hf", 0.7703, 0.297, 0.3401], ["Hf", 0.4174, 0.6169, 0.139], ["Be", 0.0464, 0.1778, 0.9519], ["O", 0.0917, 0.8157, 0.944], ["O", 0.5089, 0.847, 0.5451], ["O", 0.3104, 0.1672, 0.7289], ["O", 0.4605, 0.9816, 0.7763], ["Hf", 0.1021, 0.7052, 0.1421]]}, "structure_after_r2scan": {"lattice_angstrom": [[10.634, 0.061, 0.009], [0.061, 10.591, 0.043], [0.009, 0.043, 10.432]], "sites_fractional": [["O", 0.1491, 0.2481, 0.196], ["Hf", 0.9064, 0.8442, 0.3316], ["Hf", 0.6369, 0.9422, 0.8414], ["Hf", 0.7185, 0.6456, 0.879], ["O", 0.0039, 0.1287, 0.8221], ["O", 0.71, 0.3624, 0.0157], ["O", 0.9256, 0.8768, 0.7856], ["Hf", 0.4371, 0.1703, 0.2975], ["Be", 0.0702, 0.8187, 0.7847], ["Hf", 0.3497, 0.8754, 0.6614], ["O", 0.5151, 0.5347, 0.2872], ["O", 0.1477, 0.4655, 0.8565], ["Hf", 0.6182, 0.0173, 0.498], ["Hf", 0.5317, 0.4213, 0.9411], ["O", 0.8898, 0.3449, 0.7356], ["O", 0.7733, 0.0831, 0.8957], ["O", 0.8004, 0.4765, 0.259], ["O", 0.1907, 0.8678, 0.204], ["Hf", 0.1277, 0.1112, 0.6819], ["O", 0.4219, 0.4603, 0.7891], ["Hf", 0.829, 0.1729, 0.7163], ["Be", 0.251, 0.8183, 0.9471], ["O", 0.5208, 0.5874, 0.5327], ["O", 0.9767, 0.8024, 0.5179], ["O", 0.1711, 0.933, 0.7117], ["Hf", 0.5796, 0.4073, 0.6374], ["O", 0.175, 0.4847, 0.4069], ["O", 0.2911, 0.957, 0.9852], ["O", 0.3446, 0.3304, 0.3307], ["Hf", 0.825, 0.8167, 0.6254], ["O", 0.6522, 0.2426, 0.6853], ["O", 0.5546, 0.9879, 0.3091], ["Hf", 0.636, 0.8839, 0.165], ["O", 0.8744, 0.5583, 0.9525], ["O", 0.0145, 0.0658, 0.0663], ["O", 0.5279, 0.2317, 0.9368], ["Hf", 0.3817, 0.1096, 0.9112], ["O", 0.7692, 0.9057, 0.4498], ["O", 0.0703, 0.508, 0.1262], ["O", 0.2033, 0.2087, 0.5251], ["O", 0.9445, 0.8094, 0.1326], ["Hf", 0.8821, 0.4228, 0.0856], ["O", 0.416, 0.3556, 0.5629], ["O", 0.9531, 0.2703, 0.3968], ["O", 0.3767, 0.147, 0.1162], ["Be", 0.9184, 0.1217, 0.4413], ["O", 0.6505, 0.4905, 0.7982], ["O", 0.9989, 0.5184, 0.5738], ["Be", 0.9104, 0.0912, 0.1861], ["O", 0.4561, 0.1248, 0.4983], ["O", 0.4681, 0.7978, 0.1796], ["Hf", 0.2752, 0.5819, 0.7771], ["O", 0.5701, 0.6016, 0.0138], ["O", 0.7337, 0.8242, 0.9741], ["O", 0.3652, 0.4442, 0.0516], ["O", 0.1026, 0.6827, 0.7251], ["O", 0.7862, 0.0073, 0.1424], ["O", 0.0003, 0.3138, 0.9894], ["Hf", 0.9712, 0.5098, 0.7588], ["O", 0.2022, 0.1915, 0.9592], ["O", 0.8443, 0.651, 0.7332], ["O", 0.7196, 0.9895, 0.6711], ["O", 0.2929, 0.0408, 0.3145], ["O", 0.2812, 0.5857, 0.5899], ["Hf", 0.108, 0.6497, 0.5088], ["Hf", 0.2056, 0.0579, 0.1373], ["Hf", 0.18, 0.3739, 0.0373], ["Hf", 0.3698, 0.4977, 0.4299], ["O", 0.3357, 0.7604, 0.8084], ["Be", 0.3555, 0.216, 0.583], ["Hf", 0.683, 0.1741, 0.0569], ["O", 0.8465, 0.2311, 0.168], ["Hf", 0.6775, 0.5852, 0.3714], ["O", 0.9609, 0.1016, 0.5844], ["Hf", 0.9195, 0.9211, 0.9758], ["O", 0.2686, 0.6849, 0.0283], ["Be", 0.5834, 0.7171, 0.5829], ["O", 0.6872, 0.4134, 0.4721], ["O", 0.3031, 0.6565, 0.2947], ["Hf", 0.3365, 0.8524, 0.3266], ["O", 0.5663, 0.007, 0.0165], ["O", 0.6104, 0.2315, 0.2364], ["O", 0.2582, 0.8219, 0.4963], ["O", 0.9587, 0.0307, 0.3201], ["O", 0.7325, 0.7471, 0.2631], ["O", 0.6309, 0.7687, 0.7473], ["Hf", 0.1377, 0.3082, 0.3774], ["O", 0.038, 0.694, 0.3238], ["O", 0.7574, 0.1468, 0.4589], ["O", 0.7205, 0.6878, 0.5236], ["Hf", 0.7686, 0.2967, 0.3428], ["Hf", 0.4174, 0.6186, 0.136], ["Be", 0.0453, 0.1773, 0.954], ["O", 0.094, 0.8213, 0.9415], ["O", 0.5086, 0.8492, 0.5429], ["O", 0.3116, 0.1643, 0.7288], ["O", 0.4648, 0.9842, 0.7782], ["Hf", 0.1039, 0.703, 0.1415]]}, "run_times": ["r²SCAN and HSE06 on the channel's crystal in our DFT code (8 atoms): 26 s on 16 vCPUs (Intel Xeon).", "melt, quench and vibrations of the glass with PET-MAD, 6 runs (98 atoms): 2,570 to 3,251 s each on 4 vCPUs (AMD EPYC).", "r²SCAN relaxation of the glass in our DFT code, 6 runs (98 atoms): 114 to 414 s each on 16 vCPUs (AMD EPYC, Intel Xeon).", "levels of the glass in our DFT code, once with HSE06 and twice with dielectric-dependent PBE0, 6 runs (98 atoms): 385 to 1,327 s each on 16 vCPUs (AMD EPYC, Intel Xeon).", "melt and quench of the insulator on the channel with PET-MAD, 10 runs (216 atoms): 940 to 1,894 s each on 16 vCPUs (AMD EPYC).", "r²SCAN relaxation of the stack in our DFT code, 10 runs (216 atoms): 102 to 387 s each on 16 vCPUs (AMD EPYC, Intel Xeon)."]}